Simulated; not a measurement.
{"formula": "TiMoGaC", "space_group": "P-6m2", "property": "optical response and colour of a metal", "method": {"name": "r²SCAN", "program": "dft", "known_error": "In our tests on 21 metals, its reflectance near 633 nm missed the measured one by 4 percentage points in the median, but by 19 to 28 in copper, TiN and AuAl₂, and in an earlier test by 38 in VN."}, "notes": ["The spectrum is that of independent particles, without local fields or spin–orbit coupling. The free electrons' damping isn't calculated, but taken as 0.1 eV. The transitions between bands are smeared by 0.1 eV, and their lifetimes, which would smooth peaks and dips, are left out.", "A reflectance is a flat surface's at normal incidence, and the colour is that of its mirror reflection in daylight. They and ε are means over polarisations. The film is free-standing and has that mean ε, and the sunlight is AM1.5G. The sphere is far smaller than the wavelength, and a value for a range is a mean over photon energy. The dip is the lowest clear local minimum from 390 to 750 nm, and its place is only rough.", "The lowest plasmon is taken as the first energy at which ε₁ rises through zero with an ε₂ under 2, or under 5 if that zero is sharp. The strongest peak of energy loss can lie far higher. Over 8 eV ε₁ often grazes zero, so the plasmon can be many eV wide, and another zero could have counted. Its energy hasn't been tested against measurement."], "values": {"unscreened_plasma_energy_of_free_electrons_eV": 3.48, "least_unscreened_plasma_energy_over_polarisations_eV": 2.08, "polarisation_of_plasmon_and_onset": "across c", "lowest_plasmon_eV": 18.15, "interband_onset_eV": null, "reflectance_percent": {"450 nm": 49, "550 nm": 45, "633 nm": 53, "650 nm": 54}, "permittivity_at_633_nm": {"ε1": 2.8, "ε2": 19}, "dip_in_reflectance": {"wavelength_nm": 530, "reflectance_percent": 45}, "interband_ε2": {"0.5 eV": 50, "0.75 eV": 34, "1 eV": 23, "1.25 eV": 31, "1.5 eV": 21, "2 eV": 18, "3 eV": 17, "5 eV": 13}, "colour_CIELAB": {"L*": 74, "a*": 5, "b*": -2, "C*": 5}, "sunlight_absorbed_by_an_opaque_piece_percent": 46, "daylight_through_a_10_nm_film_percent": 25, "width_of_hyperbolic_range_eV": 0.0, "absorption_of_a_small_sphere_in_water_um2_per_um3": {"400 to 700 nm": 12, "700 to 1350 nm": 4.6}, "mean_interband_ε2_from_800_to_2500_nm": 30}, "structure": {"cell": {"a": 3.046, "c": 13.199}, "sites": [["Ti", "2g", 0, 0, 0.3361], ["Mo", "2h", "1/3", "2/3", 0.1604], ["Ga", "1a", 0, 0, 0], ["Ga", "1d", "1/3", "2/3", 0.5], ["C", "2i", "2/3", "1/3", 0.2506]], "relaxed_in": "r²SCAN", "starting_structure": "a calculated one from the Open Quantum Materials Database"}, "ground_state": {"method": "r²SCAN", "program": "dft", "energy_above_hull_meV_per_atom": 31, "magnetic_order": "none"}, "notes_on_the_results": {"notes": ["The free electrons' plasma energy is 3.48 eV (4.0 across c and 2.1 along c). The plasmon is given for light polarised across c, where the crystal conducts best. That polarisation's ε₁ first rises through zero at 0.92 eV, but with an ε₂ of 26 that is too damped to count as a plasmon. The lowest zero that is sharp, or has little loss, is the plasmon at 18.15 eV.", "Up to 8 eV, the mean ε₂ of the transitions between bands has a local peak of 15 at 4.9 eV. For light polarised across c, the ε₂ of the transitions between bands is already over 1 at 0.3 eV, the lowest energy that is looked at, so no onset is given. A clear window, in which it stays under 1 just above the plasmon, is looked for only where the plasmon lies under 5 eV.", "At 633 nm, by axis, ε is −2.1 + 19i across c and 13 + 20i along c. Depending on the polarisation, it reflects 55% across c and 49% along c, a contrast of 6 points.", "Between 0.5 and 5 eV, a small sphere of it in water absorbs with its most prominent peak at 3.84 eV, where its cross-section for each volume is 32 μm² per μm³ and ε is 1.1 + 11i. The sphere's plasmon needs ε₁ near −3.5 and a small ε₂.", "From 4.76 eV to 5.44 eV, ε₁ is negative for one polarisation and positive for another, and that is the widest of several such stretches. But to count as hyperbolic it has to be larger in size than ε₂ in both, and no such range is 0.05 eV wide. Within that stretch it comes nearest at 5.00 eV, where ε is −3.0 + 12i across c and 4.7 + 16i along c."]}, "run_times": {"this_property": ["r²SCAN single point with independent-particle optics (8 atoms, 784 k-points, 99 bands, k·p interpolation between the k-points): 63 s on 4 vCPUs (AMD EPYC)."]}}